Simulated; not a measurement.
{"title": "Selective deposition: binding and first reactions of Ru(EtCp)₂ [bis(ethylcyclopentadienyl)ruthenium] on chlorinated monoclinic HfO₂(-111), with 2.3 terminal Cl and 6.9 bridging Cl per nm²", "notation": "EtCp is ethylcyclopentadienyl.", "series": [{"series": "Selective deposition: Ru(EtCp)₂ [bis(ethylcyclopentadienyl)ruthenium] on each surface", "what_changes": "the surface"}, {"series": "Selective deposition: each precursor on chlorinated monoclinic HfO₂(-111), with 2.3 terminal Cl and 6.9 bridging Cl per nm²", "what_changes": "the precursor"}], "method": {"slab": "The slab was cut from the bulk crystal, with 3 trilayers, of which the lowest is held. Some of the top layer's O were each exchanged for two Cl, at places that were sought with the learned potential PET-MAD and ranked in r²SCAN+rVV10. Its back has the same ending, which is held too. For this record DFT relaxed all but the 42 held atoms of the slab's 120 (Hf₃₆O₆₀Cl₂₄), in a periodic cell of 11.87 by 12.09 Å at 114° (1.31 nm²) that is 32.5 Å high.", "dft": "Plane-wave PAW DFT, with a cutoff of 540 eV (around which the plane waves fade out), the Γ point alone, Gaussian smearing of 0.01 eV and a dipole correction. Each gas is one molecule in a box, at the same cutoff. Structures were converged on r²SCAN+rVV10's own forces, to 0.03 eV/Å unless a doubt says otherwise, by our optimiser, in which a learned potential only chooses the next point. Each energy is then a single point with a search for lower electronic states, magnetic ones included. The values in HSE06-D3(BJ), optB88-vdW and rev-vdW-DF2 are such single points on r²SCAN+rVV10's structures, and not those methods' own minima or saddles. ωB97M-V was run only where r²SCAN+rVV10 gives the slab a gap of over 1.2 eV in all the states concerned.", "search_for_poses": "Poses of the whole molecule were proposed by the learned potential PET-MAD-S 1.6.0 and another learned potential, from 240 starts and by brief heating. DFT relaxed 6 of the lowest. The bound state is the lowest that stayed whole, of those and of the reactions' own starts, and a lower one may exist.", "search_for_reactions": "None of the sorts of reaction that we search suits this molecule and face, so only its binding was calculated. That doesn't show that it can't react.", "states": "All of these are r²SCAN+rVV10's, unless a key names another method. An atom's number is its place in the cell, and a bonded neighbour is any atom within about 1.3 times the sum of the covalent radii, which at a saddle can be a mere contact. An imaginary wavenumber is from DFT's curvature along a direction that the optimiser's model gave, so its size is a lower limit. A slab's gap and edges are those of the whole thin slab at its k-points, surface states and underside included, so they aren't the material's own. Where a molecule has no bound empty level, its LUMO is a state of its box. The dipole is the whole cell's, and is positive where its positive end is on top. Positions are those of the molecule and the atoms that hold it, with the vacuum along +z."}, "known_errors": ["This method's transition states missed our check against measurements: r²SCAN+rVV10 put 18 of 19, mostly of small molecules on silicon and metals, lower against the gas than experiments do, and was off by 0.38 eV on average (76% of their mean size, or 3.7 decades in a rate at 250 °C), and rev-vdW-DF2 by 0.30 eV (59%). A second check judged r²SCAN+rVV10's mean errors by pass marks that we fixed beforehand. Its measurements are mostly of small molecules, and its desorptions mostly of weakly bound ones, near 200 K. The 55 free-energy barriers to desorption from metals were 22% off, mostly too high, which passes, but is no better than guessing one value for all (rev-vdW-DF2 was 30% off, mostly too low, and misses). Without Au and Ag r²SCAN+rVV10's error is 32%, which would miss. The 31 on bare oxides and graphite were 18% off, which passes (rev-vdW-DF2 was 29% off, and misses). The 20 prefactors of desorption were 1.5 decades off, mostly too high, which only just passes, but is no better than guessing one value for all. The 16 free-energy barriers to a first reaction on metals were 26% off, mostly too low, which misses (rev-vdW-DF2 was 26% off, mostly too low, and misses). The 14 free-energy barriers to a layer's decomposition on metals were 51% off, mostly too high, which misses, and is no better than guessing one value for all (rev-vdW-DF2 was 50% off, and misses). The worst was four times too high, in a perfect layer that left its fragments no free site, and 3 more layers gave no value. The 10 chances that a precursor reacts at a collision were 4.2 decades off, too high in 8, which misses, and is no better than guessing one value for all (rev-vdW-DF2 was 4.0 decades off, too high in 8, and misses). About half of those references are our estimates from the dose that saturates a face, whereas the calculation is for its best site. The 12 chances that H₂ or CH₄ reacts at a collision with a metal were 1.6 decades off, too high in 12, which passes (rev-vdW-DF2 was 1.0 decades off, too high in 10, and passes). The 43 full layers' densities were 27% off, which misses. On metals the outcome was right for 42 of 43 molecules that react on heating, and 18 of 27 that leave whole, which misses. Another 5 of its slowest cases hadn't ended. No rate was checked for a precursor of Mo, Ru or Hf, on a native oxide, or for any precursor on a layer.", "In r²SCAN+rVV10, 39 bound states moved by 0.02 eV on average (1% of the binding), and by 0.2 eV at most. The tops of 34 fastest reactions moved by 0.11 eV (11% of the barrier): four were lower by 0.1 to 0.5 eV, and three were higher, the worst by 0.8 and 1.2 eV. Once a slower reaction's top fell by 0.5 eV, which made it the fastest. Both searches share their potentials and their rules for sites, so they can miss the same path.", "Outside the rates, energies are electronic ones, extrapolated to no smearing, with no zero-point, thermal or entropy terms and no spin–orbit coupling. They hold for this slab and coverage, and the slab's size wasn't varied for this case.", "The face is one ideal slab, without steps, defects or impurities other than any that its description names, and it carries one such molecule in each cell.", "These are calculated steps on ideal slabs, and no forecast of whether or where a film grows, even where the methods agree. A rule that we built on such steps called 22 of 50 published cases of selective deposition rightly (44%), where always saying “no selectivity” gets 25."], "doubts": ["Its Cl are crowded, as close as about 3 Å, so taking one off also releases strain."], "binding": {"value": {"quantity": "adsorption energy, which is negative where it binds. With its sign turned it's the barrier to desorption, if none lies in the way of adsorption", "eV": {"r²SCAN+rVV10": -0.72, "HSE06-D3(BJ)": -0.86, "optB88-vdW": -0.88, "rev-vdW-DF2": -0.63}, "agreement": "The slab's 4 methods with dispersion agree on the sign, and span 0.25 eV, or 35% of r²SCAN+rVV10's value."}, "relaxed_poses_above_the_lowest_in_r²SCAN+rVV10_eV": "0.00, 0.04, 0.05, 0.06, 0.07, 0.07. These are the relaxations' own energies, before any search for a lower magnetic state.", "held_by": "no bond or hydrogen bond, going by distances", "shortest_distances_Å": {"its C to the face's Cl": 3.13}, "states": {"the surface alone": {"bonded_neighbours_Å": {"Cl112": "Hf108 2.56, Hf90 2.56"}, "bader_charges_e": {"Cl112": -0.66}, "gap_eV": {"r²SCAN+rVV10": 3.65, "HSE06-D3(BJ)": 4.64}, "band_edges_from_the_vacuum_eV": {"r²SCAN+rVV10": {"highest_filled": -7.85, "lowest_empty": -4.2}, "HSE06-D3(BJ)": {"highest_filled": -8.45, "lowest_empty": -3.81}}, "dipole_e_Å": -0.02}, "the free molecule": {"bonded_neighbours_Å": {"Ru121": "10 C at 2.18 to 2.19", "C123": "C126 1.43, C122 1.43, C124 1.50, Ru121 2.19", "C126": "H135 1.08, C127 1.43, C123 1.43, Ru121 2.18"}, "bader_charges_e": {"Ru121": 0.66, "C123": -0.1, "C126": -0.12}, "homo_lumo_gap_eV": {"r²SCAN+rVV10": 4.27, "HSE06-D3(BJ)": 5.01}}, "the bound molecule": {"bonded_neighbours_Å": {"Cl112": "Hf90 2.53, Hf108 2.56", "Ru121": "10 C at 2.16 to 2.19", "C123": "C122 1.43, C126 1.43, C124 1.50, Ru121 2.19", "C126": "H135 1.08, C127 1.43, C123 1.43, Ru121 2.16"}, "bader_charges_e": {"Cl112": -0.66, "Ru121": 0.66, "C123": -0.1, "C126": -0.14, "sum over the atoms from the gas": 0.01}, "gap_eV": {"r²SCAN+rVV10": 0.77, "HSE06-D3(BJ)": 1.89}, "dipole_e_Å": 0.07}}, "vibrations": {"method": "r²SCAN+rVV10, harmonic, with imaginary wavenumbers written as negative", "moving_atoms": "C14H18Ru", "zero_point_energy_less_the_reactants_eV": 0.01, "wavenumbers_per_cm": [3235, 3231, 3224, 3220, 3215, 3210, 3206, 3204, 3099, 3096, 3095, 3088, 3036, 3035, 3022, 3017, 2987, 2986, 1501, 1500, 1491, 1490, 1484, 1482, 1469, 1467, 1418, 1413, 1403, 1395, 1391, 1389, 1381, 1372, 1336, 1332, 1287, 1284, 1246, 1243, 1221, 1218, 1092, 1089, 1073, 1071, 1067, 1062, 1055, 1054, 1032, 1031, 989, 987, 919, 908, 897, 888, 870, 860, 851, 841, 830, 823, 811, 807, 787, 785, 641, 635, 616, 606, 602, 594, 476, 465, 426, 422, 404, 388, 364, 340, 277, 264, 245, 222, 183, 176, 129, 110, 94, 83, 61, 46, 37, 30, 19, 9, -11]}, "positions_Å": "Hf90 1.55 1.68 14.40; Hf108 -1.35 3.44 15.14; Cl112 0.35 2.17 16.57; Ru121 -0.72 3.96 21.32; C122 0.99 4.43 20.03; C123 0.55 3.09 19.77; C124 1.40 1.87 19.87; C125 0.61 0.57 19.99; C126 -0.80 3.17 19.31; C127 -1.20 4.55 19.28; C128 -0.09 5.33 19.73; H129 1.97 4.71 20.38; H130 2.05 1.82 18.98; H131 2.08 1.98 20.72; H132 -0.05 0.60 20.86; H133 1.28 -0.29 20.09; H134 -0.01 0.40 19.11; H135 -1.42 2.33 19.02; H136 -2.16 4.93 18.98; H137 -0.07 6.40 19.82; C138 -2.41 4.29 22.66; C139 -2.11 2.89 22.61; C140 -3.03 1.78 22.18; C141 -4.04 2.18 21.12; C142 -0.78 2.72 23.11; C143 -0.26 4.01 23.45; C144 -1.27 4.98 23.17; H145 -3.34 4.75 22.35; H146 -2.42 0.95 21.82; H147 -3.56 1.41 23.07; H148 -3.53 2.57 20.23; H149 -4.72 2.95 21.48; H150 -4.64 1.32 20.82; H151 -0.26 1.78 23.21; H152 0.72 4.21 23.86; H153 -1.19 6.04 23.33"}, "rates": {"about": "Rates are by transition-state theory, from each named method's energies on r²SCAN+rVV10's structures, with a value for each temperature. The spread is the range of the methods' logarithms. rev-vdW-DF2 and optB88-vdW are close kin, so their agreement shows little. Gases are ideal, with their translation, rigid rotation, symmetry number and spin. Calculated vibrations are r²SCAN+rVV10's harmonic ones, of the whole molecule and of the surface's light atoms that it engages. A small imaginary one counts as real, and any under 50 cm⁻¹ is raised to that. Every site is taken to cover 0.2 nm², to match the calculated one, to ignore its neighbours and to trap each molecule that strikes it while it's empty. Desorption follows from that by detailed balance. “At once” marks a constant over kT/h, about 10¹³ s⁻¹, where this theory fails and no spread is given. Tunnelling, other conformers and a weakly bound molecule's free gliding are left out, so the spread isn't the whole error. These are single steps on an ideal face, and not rates of growth.", "celsius": [150, 250, 350, 450], "gas_pressure_Pa": 10, "log10_collisions_with_a_site_per_second": [4.2, 4.1, 4.1, 4.1], "the_whole_molecule": {"vibrations": "calculated", "entropy_of_adsorption_J_per_mol_K_at_250_C_and_1_bar": -182, "desorption": {"log10_prefactor_per_second_at_250_C": 17.4, "arrhenius_activation_energy_eV_at_250_C": {"r²SCAN+rVV10": 0.61, "rev-vdW-DF2": 0.52, "optB88-vdW": 0.76, "HSE06-D3(BJ)": 0.75}, "log10_rate_constant_per_second": {"r²SCAN+rVV10": [10.2, 11.6, 12.5, 13.1], "rev-vdW-DF2": [11.2, 12.4, "at once", "at once"], "optB88-vdW": [8.3, 10.1, 11.2, 12.1], "HSE06-D3(BJ)": [8.5, 10.2, 11.4, 12.2], "spread": [2.9, 2.3, null, null]}}, "log10_share_of_sites_taken_if_it_did_not_react": {"r²SCAN+rVV10": [-6.0, -7.4, -8.4, -9.1], "rev-vdW-DF2": [-7.0, -8.3, -9.1, -9.7], "optB88-vdW": [-4.1, -5.9, -7.1, -8.0], "HSE06-D3(BJ)": [-4.3, -6.1, -7.3, -8.1], "spread": [2.9, 2.4, 2.0, 1.7]}}}, "run_times": ["placing of the adsorbate's starts, by geometry alone: 8 s on 4 vCPUs (AMD EPYC).", "relaxations with a learned potential, and not DFT, 2 runs (153 atoms): 2 to 59 s each on one shared H100.", "anneals by molecular dynamics, and relaxations with a learned potential, and not DFT (153 atoms): 47 s on one shared H100.", "search for poses with the learned potential PET-MAD-S 1.6.0 and D3 (153 atoms): 1,336 s on 16 vCPUs (Intel Xeon).", "r²SCAN+rVV10 relaxation, with the learned potential PET-MAD choosing the steps, 8 runs (120 to 153 atoms): 68 to 1,517 s each on 16 vCPUs (AMD EPYC, Intel Xeon).", "r²SCAN+rVV10 single point, with a search for lower electronic states, 3 runs (120 to 153 atoms): 175 to 399 s each on 16 vCPUs (AMD EPYC, Intel Xeon).", "r²SCAN+rVV10 relaxation of a molecule in the DFT code, with the learned potential PET-MAD choosing the steps, 2 runs (33 atoms): 48 to 336 s each on 16 vCPUs (AMD EPYC).", "r²SCAN+rVV10 single point of a molecule in the DFT code, with a search for lower electronic states (33 atoms): 36 s on 16 vCPUs (AMD EPYC).", "r²SCAN+rVV10 force constants by finite differences in the DFT code, 4 runs (33 to 153 atoms): 1,289 to 3,360 s each on 16 vCPUs (AMD EPYC, Intel Xeon).", "rev-vdW-DF2 single point, with a search for lower electronic states, 2 runs (120 to 153 atoms): 136 to 189 s each on 16 vCPUs (AMD EPYC, Intel Xeon).", "optB88-vdW single point, with a search for lower electronic states, 2 runs (120 to 153 atoms): 162 to 284 s each on 16 vCPUs (Intel Xeon).", "HSE06-D3(BJ) single point, with a search for lower electronic states, 2 runs (120 to 153 atoms): 609 to 1,206 s each on 16 vCPUs (AMD EPYC).", "rev-vdW-DF2 single point of a molecule in the DFT code, with a search for lower electronic states (33 atoms): 32 s on 16 vCPUs (AMD EPYC).", "optB88-vdW single point of a molecule in the DFT code, with a search for lower electronic states (33 atoms): 22 s on 16 vCPUs (AMD EPYC).", "HSE06-D3(BJ) single point of a molecule in the DFT code, with a search for lower electronic states (33 atoms): 10 s on one H200."]}